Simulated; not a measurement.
{"formula": "Ba2CaPaO6", "space_group": "P2_1/c", "property": "relaxed structure and formation energy", "method": {"name": "r²SCAN", "program": "dft", "known_error": "On compounds of Pa to Cm in our tests, with or without rVV10, it missed over 50 measured formation enthalpies by 0.07 to 0.08 eV per atom and 147 volumes by 2.2% on average. Its competing phases and elements may have used any of our builds. Put on one zero, their energies agreed within 0.13 meV per atom in nine of ten, but about one magnetic run in fifty ended in another state."}, "notes": ["A learned potential took the relaxation's first steps, and DFT finished it. No distortion of lower symmetry was looked for, except any that an order of spins or orbitals brings, so the crystal may be unstable against one.", "The values with spin–orbit coupling rest on a further run, with no atom moved and the spins started along c. All the others leave it out. With Pa to Cm we haven't tested the coupling's effect on the formation energy against measurement, and it can differ much between functionals and between programs.", "The hull is built from a list of measured and predicted phases of these elements, in the same method. Most of those were relaxed by a learned potential and then loosely by DFT, which in a few left the potential's cell as it was.", "In our tests the cohesive energies of Th to Cm missed by up to 1 eV per atom.", "The states at the Fermi level are averaged over about 0.1 eV.", "A label such as O1 counts that element's sites, in the structure's order.", "Through its 9 O, Ba shares faces with 1 Ca and 1 Pa, edges with 6 Ba, 3 Ca and 3 Pa, and corners with 6 Ba. Through its 6 O, Ca shares faces with 2 Ba, edges with 6 Ba, and corners with 6 Pa. Through its 6 O, Pa shares faces with 2 Ba, edges with 6 Ba, and corners with 6 Ca.", "The formation energy is relative to bcc Ba, fcc Ca, tetragonal Pa and O₂ molecules.", "Our list of phases has no other structure of this formula, so none was compared.", "Few compounds of Pa have been made, so a missing competing phase is likelier than usual.", "Protactinium has no stable isotope, so this crystal is radioactive.", "Without a U, r²SCAN can turn an insulating oxide or halide with moments into a metal.", "r²SCAN can give a metal moments that are too large, or that the real one lacks, and can choose the wrong order."], "caution": "Some of these results are doubtful; see the notes after them.", "structure": {"cell": {"a": 6.247, "b": 6.126, "c": 10.797, "beta": 125.68}, "sites": [["Ba", "4e", 0.2553, 0.0142, 0.7472], ["Ca", "2a", 0, 0, 0], ["Pa", "2d", 0.5, 0, 0.5], ["O", "4e", 0.1823, 0.0112, 0.2608], ["O", "4e", 0.2887, 0.7235, 0.0443], ["O", "4e", 0.323, 0.2452, 0.0477]], "relaxed_in": "r²SCAN", "before_relaxation": {"source": "a guess, made by putting other elements into another crystal's structure, and relaxing or resizing it with learned potentials", "space_group": "P2_1/c", "cell": {"a": 6.216, "b": 6.187, "c": 10.72, "beta": 125.36}, "sites": [["Ba", "4e", 0.2564, 0.0211, 0.7488], ["Ca", "2a", 0, 0, 0], ["Pa", "2d", 0.5, 0, 0.5], ["O", "4e", 0.1834, 0.0184, 0.2609], ["O", "4e", 0.2769, 0.7159, 0.0406], ["O", "4e", 0.3296, 0.2358, 0.0447]]}}, "values": {"formation_energy_eV_per_atom": -3.237, "energy_above_hull_meV_per_atom": 49, "cohesive_energy_eV_per_atom": 6.2, "band_gap_eV": 0.0, "states_at_fermi_level_per_eV_per_atom": 0.45, "unenhanced_sommerfeld_coefficient_mJ_per_K2_per_mol_of_atoms": 1.07, "density_g_per_cm3": 6.35, "volume_Å3_per_atom": 16.78, "magnetic_order": "ferromagnetic", "kind_of_order_is_decided_in_this_method": false, "net_moment_μB_per_formula_unit": 1.0, "formation_energy_with_spin_orbit_eV_per_atom": -3.272, "band_gap_with_spin_orbit_eV": 0.0, "states_at_fermi_level_with_spin_orbit_per_eV_per_atom": 0.62, "dimensions_of_bonding": 3, "is_polar": false, "nearest_neighbours_Å": {"Pa–O": 2.14, "Ca–O": 2.31, "Ba–O": 2.69}, "neighbours": {"Ba": "9 O at 2.69 to 3.33 Å [3 more O at 3.53 to 3.57 Å]", "Ca": "6 O (2 at 2.31, 2 at 2.32 and 2 at 2.34 Å) [CaO₆ octahedron]", "Pa": "6 O (4 at 2.14 and 2 at 2.15 Å) [PaO₆ octahedron, angles 87 to 93°]", "O1": "1 Pa at 2.15 Å, 1 Ca at 2.34 Å and 3 Ba (1 at 2.69, 1 at 2.96 and 1 at 3.27 Å)", "O2": "1 Pa at 2.14 Å, 1 Ca at 2.31 Å and 3 Ba (1 at 2.74, 1 at 2.88 and 1 at 3.26 Å)", "O3": "1 Pa at 2.14 Å, 1 Ca at 2.32 Å and 3 Ba (1 at 2.75, 1 at 2.84 and 1 at 3.33 Å)"}, "shortest_distances_of_other_pairs_Å": {"Ba–Ca": 3.68, "Ba–Pa": 3.71}, "lowest_mixture_of_other_formulas": [{"formula": "Ba5Ca2Pa3O15", "space_group": "P-1", "share_of_atoms": 0.833, "formation_energy_eV_per_atom": -3.436, "structure_is_by_analogy": true}, {"formula": "BaO2", "space_group": "I4/mmm", "share_of_atoms": 0.1, "formation_energy_eV_per_atom": -2.087, "structure_is_from": "the Materials Project"}, {"formula": "CaO", "space_group": "Fm-3m", "share_of_atoms": 0.067, "formation_energy_eV_per_atom": -3.219, "structure_is_from": "the Materials Project"}], "energy_above_that_mixture_meV_per_atom": 49}, "notes_on_the_results": {"notes": ["The relaxed crystal is itself among the listed phases, one built by analogy with a form of Ba₂CaUO₆.", "The magnetic order is undecided, since a rougher run with opposed spins, which are slight within the atomic spheres, ended near or below parallel spins and wasn't followed up.", "Spin–orbit coupling's change in the states at the Fermi level is so large that it may come from a sharp peak in the density of states, and is then unreliable.", "Spin–orbit coupling takes its largest spin moment from 0.15 to 0.07 μB."]}, "run_times": {"relaxation_and_ground_state": ["The learned potential PET-MAD, first guess at the structure, which DFT may not use (20 atoms): 11 s on 4 vCPUs (Intel Xeon).", "r²SCAN single point, 2 runs (20 atoms): 8 s (60 k-points, light settings) and 12 s (36 k-points, spin-polarised) on 4 vCPUs (AMD EPYC).", "r²SCAN single point, 53 runs (spin-polarised, light settings): from 7 s (20 atoms, 60 k-points) to 50 s (40 atoms, 32 k-points) on 16 vCPUs, summing to 18 min.", "r²SCAN relaxation, 4 runs (20 atoms): from 24 s (120 k-points, spin-polarised, 7 steps) to 78 s (280 k-points, spin-polarised, 2 steps) on 16 vCPUs, summing to 2.8 min.", "r²SCAN single point with band energies, 2 runs (20 atoms, 280 k-points, spin-polarised): 24 s (bands at 25 k-points) and 32 s (bands at 209 k-points) on 16 vCPUs (AMD EPYC).", "r²SCAN single point with density of states (20 atoms, 75 k-points, 600-point k-mesh for the density of states, spin-polarised): 27 s on 16 vCPUs (AMD EPYC).", "r²SCAN+SOC single point with density of states (20 atoms, 75 k-points, 600-point k-mesh for the density of states): 1.7 min on 16 vCPUs (AMD EPYC).", "Together these used 6.4 vCPU-hours."]}}